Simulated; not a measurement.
{"formula": "NbSe2Cl2", "space_group": "P-1", "property": "point defect", "of": {"defect": "Cl vacancy", "site": ["Cl", "2i", 0.4229, 0.8534, 0.2175]}, "method": {"name": "r²SCAN+rVV10 supercell at one k-point, searched from several starting structures in PBEsol, corrected for its size, and set against HSE06's band edges", "program": "VASP 6.6.1, with our DFT code for the band edges and the permittivity, and pydefect 0.10.1 for the correction", "known_error": "Seven anion vacancies' levels were 0.6 eV from measured ones on average; formation energies were 0.5 eV off for Schottky and Frenkel pairs, nearly all in halides, and a like calculation of neutral oxygen vacancies was 0.8 eV off."}, "notes": ["Charges from +3 to −1 were calculated, in a supercell of 50 atoms whose images lie 10.3 Å apart. There, at one mean-value k-point, away from Γ, VASP relaxed twelve defect structures with PBEsol, and then, with r²SCAN+rVV10, the best at each charge that the defect held. A relaxation stops, often at its first step in the second functional, once it is predicted to gain under 4 meV more in the first or 8 meV in the second, and that gain is counted. One that runs out of steps may have up to 50 meV left. The size correction (after Kumagai and Oba) uses a static permittivity of 4.8 to 8.5 by axis. Of two sites it is on the one that is lowest at a charge of +1, by 0.01 eV in PBEsol. Its other charges were started only there, and on another site its levels may differ.", "Cl₂ is taken as no richer than at 1000 K and 1 bar, and all else is at 0 K.", "The remaining notes are on the crystal's structure and ground state.", "The gap in r²SCAN+rVV10 is typically 20 to 30% too narrow, by our tests."], "caution": "Some of these results are doubtful; see the notes after them.", "structure": {"cell": {"a": 6.346, "b": 6.54, "c": 7.294, "alpha": 66.94, "beta": 68.6, "gamma": 60.99}, "sites": [["Nb", "2i", 0.128, 0.2427, -0.0001], ["Se", "2i", 0.0837, 0.6048, 0.6672], ["Se", "2i", 0.2684, 0.4539, 0.1455], ["Cl", "2i", 0.1594, 0.9871, 0.7836], ["Cl", "2i", 0.4229, 0.8534, 0.2175]], "relaxed_in": "r²SCAN+rVV10", "starting_structure": "a measured one from the Crystallography Open Database"}, "values": {"host_band_gap_eV": 1.88, "stable_charges": [1, 0, -1], "transition_levels": [{"charges": "+1/0", "above_valence_band_eV": 0.89, "below_conduction_band_eV": 0.98}, {"charges": "0/-1", "above_valence_band_eV": 1.05, "below_conduction_band_eV": 0.83}], "formation_energy_with_fermi_level_at_valence_band_top_eV": {"+1": 0.83, "0": 1.72, "-1": 2.77}, "formation_energy_with_fermi_level_in_mid_gap_eV": 1.72, "growth_for_these_energies": {"favours_the_defect": "most", "chemical_potentials_from_elements_at_0_K_eV": {"Cl": -1.4}, "in_equilibrium_with": ["solid NbSe₂ from the Materials Project"]}, "opposite_growth": {"chemical_potentials_from_elements_at_0_K_eV": {"Cl": -1.22}, "in_equilibrium_with": ["elemental Se", "solid NbCl₅ from the Materials Project"], "adds_to_formation_energy_eV": 0.19}, "unpaired_electrons": {"+1": 0, "0": 1, "-1": 0}, "capture_of_a_carrier": {"charge_before": 1, "captures": "electron", "zero_phonon_line_eV": 0.98, "relaxation_energy_eV": 0.16, "mean_phonon_energy_meV": 30, "huang_rhys_factor": 5.3, "classical_barrier_to_nonradiative_capture_eV": 1.09, "emission_peak_if_radiative_eV": 0.83, "emission_width_at_300_K_eV": 0.22}}, "ground_state": {"method": "r²SCAN+rVV10", "program": "our DFT code", "energy_above_hull_meV_per_atom": 0, "magnetic_order": "none"}, "notes_on_the_results": {"notes": ["Aligned by the mean electrostatic potential, HSE06's valence-band top lies 0.35 eV below r²SCAN+rVV10's, and its conduction-band bottom 0.36 eV above r²SCAN+rVV10's, whose gap is 1.16 eV with the supercell's settings. Unless it is said below, a deep level stays put while those edges move, so its depth changes by that edge's shift.", "At a charge of +1, its 2 nearest Nb (at first 2.61 Å away) move by 0.1 to 0.3 Å outwards, and its nearest Cl (at first 3.08 Å away) moves about 0.4 Å inwards. At a charge of 0, with one unpaired electron and 76% of the atoms' spin on one Nb and three Se, its 2 nearest Nb (at first 2.61 Å away) move about 0.2 Å outwards, and its nearest Cl (at first 3.08 Å away) moves about 0.35 Å inwards. At a charge of −1, its 2 nearest Nb (at first 2.61 Å away) move about 0.25 Å outwards, and its nearest Cl (at first 3.08 Å away) moves about 0.35 Å inwards.", "At a charge of +1 the defect can capture an electron from the conduction-band bottom, which frees 0.98 eV. The atoms then move, by 3.2 amu^½ Å in mass-weighted distance, and give 0.16 eV to phonons, so the emission peaks at 0.83 eV. Of that relaxation, 0.06 eV is the correction for the cell's size, mostly for the ions' polarisation beyond it. The motion and its forces are only those within the cell. By the forces that set off that motion, the phonons' mean energy is 30 meV, and so the Huang–Rhys factor is 5.3. That makes the band 0.16 eV wide at half its height in the cold, and 0.22 eV at 300 K. The two states' parabolas cross 1.1 eV up, which is the classical barrier to capture without light. Any error in HSE06's gap passes into these energies. Stiff modes rule the phonons' mean energy, so the Huang–Rhys factor is a lower bound. The electron is taken from its band's edge, though by this method it first traps itself in this crystal, by perhaps 0.27 eV, which would lower the zero-phonon line by as much. In our tests in GaN, this method's emission peaks were 0.15 to 0.9 eV too low.", "The charge 0 is stable by only 0.08 eV, which is within this method's error, so it may not be stable at all."]}, "run_times": {"this_property": ["Our DFT code, r²SCAN single point, 2 runs (10 atoms): 7 s (48 k-points) and 22 s (180 k-points) on 4 vCPUs.", "Our DFT code, r²SCAN single point with band energies, 4 runs (10 atoms): from 10 s (100 k-points, bands at 4 k-points) to 38 s (48 k-points, bands at 190 k-points) on 4 vCPUs (Intel Xeon), summing to 90 s.", "Our DFT code, HSE06 single point with band energies (10 atoms, 72 k-points, bands at 3 k-points): 4.8 min on 16 vCPUs (Intel Xeon Platinum 8259CL).", "Our DFT code, r²SCAN DFPT Γ-point phonons, permittivity and Born charges with their ground state (10 atoms, 100 k-points, further k-points of its own for the field's response): 57 s on 16 vCPUs (AMD EPYC).", "pydefect, finite-size charge corrections, 12 runs: 2 s each on 4 vCPUs, summing to 24 s.", "Its runs, timed or not, include those on the perfect crystal, and any on an element, but not those behind its hull of competing phases."]}}